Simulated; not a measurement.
{"formula": "Li3Sr2PaSe6", "space_group": "C2/m", "property": "Bader charges", "method": {"name": "r²SCAN+rVV10, with Bader's analysis of the density", "program": "our DFT code", "known_error": "In our tests on over 100 crystals, our DFT code's and VASP's mean charges of an element differed by 0.01 e in the median, and by about 0.3 e at most, in perchlorates, where our DFT code's match a calculation with all the electrons."}, "notes": ["A Bader charge is not an oxidation state: in a salt it's usually smaller, and in an alloy it also counts how the atoms share the space.", "Our own script averages the atoms' charges, and gives any maximum of the density on a bond between two like atoms of a non-metal or metalloid to those atoms.", "The values leave out spin–orbit coupling.", "The remaining notes are on the crystal's structure and ground state.", "Few compounds of Pa have been made, so a missing competing phase is likelier than usual.", "The gap in r²SCAN+rVV10 is typically 20 to 30% too narrow, by our tests.", "With spin–orbit coupling a gap in r²SCAN+rVV10 is usually too narrow, so it needn't be nearer the real one than the gap without."], "values": {"mean_charges_e": {"Li": 0.91, "Sr": 1.49, "Pa": 2.18, "Se": -1.31}, "mean_basin_volumes_Å3": {"Li": 4.2, "Sr": 19.0, "Pa": 19.8, "Se": 39.0}}, "structure": {"cell": {"a": 7.309, "b": 12.975, "c": 6.817, "beta": 109.74}, "sites": [["Li", "2a", 0, 0, 0], ["Li", "4g", 0, 0.3631, 0], ["Sr", "4h", 0, 0.1706, 0.5], ["Pa", "2d", 0, 0.5, 0.5], ["Se", "4i", 0.2655, 0, 0.7475], ["Se", "8j", 0.2326, 0.3497, 0.7608]], "relaxed_in": "r²SCAN+rVV10", "starting_structure": "a calculated one from the Alexandria database"}, "ground_state": {"method": "r²SCAN+rVV10", "program": "our DFT code", "energy_above_hull_meV_per_atom": 21, "magnetic_order": "none"}, "run_times": {"this_property": ["Our DFT code, r²SCAN+rVV10 single point with Bader charges (12 atoms, 135 k-points): 17 s on 16 vCPUs (Intel Xeon)."]}}